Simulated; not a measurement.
{"formula": "GaP", "space_group": "F-43m", "property": "surface energy and band edges", "of": {"face": "(3 3 1)", "terminations": ["half a plane of P, with Ga at 0.31 Å beneath it as cut", "half a plane of P, with Ga at 0.94 Å beneath it as cut"]}, "method": {"name": "r²SCAN on a slab", "program": "dft"}, "notes": ["The cut leaves half of one plane on each side, and a face that ends in a whole plane can have very different values. The measurements needn't be of this ending.", "The cut breaks 12.4 Ga–P (2.36 Å) bonds per nm², for the two new faces together.", "The slab's two sides differ, so its energy and stress are their means, and any pair of numbers is in the order of the terminations.", "The slab is bare and stoichiometric. A learned potential (PET-OMat) chose its cut.", "The remaining notes are on the crystal's structure and ground state.", "The gap in r²SCAN is typically 20 to 30% too narrow, by our tests."], "caution": "Some of these results are doubtful; see the notes after them.", "values": {"mean_surface_energy_J_per_m2": null, "ionisation_energy_eV": null, "electron_affinity_eV": null}, "structure": {"cell": {"a": 5.451}, "sites": [["Ga", "4a", 0, 0, 0], ["P", "4c", 0.25, 0.25, 0.25]], "relaxed_in": "r²SCAN", "starting_structure": "a measured one from the Crystallography Open Database", "slab": {"atoms": 64, "thickness_A": 20.0, "surface_cell": {"a": 3.85, "b": 16.8, "gamma": 90.0}}}, "measured": ["The measured ionisation energy is 6.01 eV, on the (110) face (quoted by Chen and Pasquarello, Physical Review B, 2014).", "A measured value depends on the face, and on how clean and flat the surface was."], "ground_state": {"method": "r²SCAN", "program": "dft", "energy_above_hull_meV_per_atom": 0, "magnetic_order": "none"}, "notes_on_the_results": {"notes": ["As cut, the slab has an electric field inside, from a polar cut or from charge that passes between its sides, and it wasn't relaxed. Another termination of this face needn't have one. Such a field tilts a slab's levels, and makes its energy depend on its thickness. So its figures are unreliable, and none is given as a value."], "on_the_method": {"known_error": "None applies, since it gives no value."}}, "run_times": {"this_property": ["The learned potential PET-OMat, screening and relaxations of candidate slabs, 4 runs (at most 128 atoms): from 22 s (1 face) to 2.2 min (7 faces) on 16 vCPUs (AMD EPYC), summing to 4.0 min.", "r²SCAN relaxation in a fixed cell, 2 runs (cell with vacuum): 35 s (16 atoms, 15 k-points, 3 steps) and 47 s (24 atoms, 9 k-points, 4 steps) on 4 vCPUs (AMD EPYC).", "r²SCAN relaxation in a fixed cell, 2 runs (cell with vacuum): 18 s (32 atoms, 9 k-points, 2 steps) and 21 s (22 atoms, 15 k-points, 4 steps) on 16 vCPUs (AMD EPYC).", "r²SCAN single point, 11 runs: from 3 s (2 atoms, 312 k-points) to 45 s (32 atoms, 16 k-points, cell with vacuum) on 4 vCPUs (AMD EPYC), summing to 2.7 min.", "r²SCAN single point, 9 runs: from 14 s (4 atoms, 3,120 k-points) to 7.7 min (64 atoms, 60 k-points, cell with vacuum) on 16 vCPUs, summing to 21 min.", "r²SCAN single point with band energies, 2 runs (cell with vacuum): 31 s (32 atoms, 16 k-points, bands at 17 k-points) and 42 s (22 atoms, 24 k-points, bands at 33 k-points) on 16 vCPUs.", "r²SCAN single point with band energies (2 atoms, 6×6×6 k-mesh, bands at 1 k-point): 1 s on 4 vCPUs (AMD EPYC).", "HSE06 single point with band energies (2 atoms, 6×6×6 k-mesh, bands at 2 k-points): 9 s on 16 vCPUs (Intel Xeon).", "HSE06 single point, 2 runs (cell with vacuum): 60 s (24 atoms, 9 k-points) and 63 s (16 atoms, 12 k-points) on 16 vCPUs (AMD EPYC).", "Together these used 8.0 vCPU-hours.", "These runs were for 5 cuts of its faces together."]}}